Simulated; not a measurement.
{"formula": "ZnTe", "space_group": "F-43m", "property": "point defect", "of": {"defect": "P on Te's site"}, "method": {"name": "DD-RSH-CAM supercell at one k-point, with the atoms relaxed from where r²SCAN+rVV10 left them after a search in PBEsol, and corrected for its size, with r²SCAN+rVV10's changes of energy in a larger supercell of 128 atoms", "program": "VASP 6.6.1, with our DFT code for the band gap and the permittivities, and pydefect 0.10.1 for the correction", "known_error": "This sort of defect wasn't checked systematically, but donors' levels deeper than 0.1 eV were 0.4 eV from measured ones on average, and anion vacancies' 0.2 eV; those tests had no larger supercell and no relaxation in the hybrid. This method failed a later check on impurities of many sorts, though it would have passed without the cases in Ge. It missed 6 of 24 measured levels, and we allowed at most a fifth. With each missed one put at a band edge, it was off by 19% of the gap on average, and a guess of mid-gap by 28%. That leaves out 82 more, which it hadn't settled or hadn't been run for. Of the 17 in hosts other than Ge it missed 3, and was off by 14%, against that guess's 25%."}, "notes": ["Charges from +1 to −1 were calculated, in a supercell of 54 atoms whose images lie 12.9 Å apart. There, at one mean-value k-point, away from Γ, VASP relaxed ten defect structures with PBEsol, and then, with r²SCAN+rVV10, the best at each charge that the defect held. A relaxation stops, often at its first step in the second functional, once it is predicted to gain under 4 meV more in the first or 8 meV in the second, and that gain is counted. One that runs out of steps may have up to 50 meV left. The size correction (after Kumagai and Oba) uses a static permittivity of 10.3.", "Only the nearest neighbours are listed, so longer bonds may be left out.", "A shallow level's depth isn't the hybrid's own, since the model takes its mass and permittivity from the study in r²SCAN.", "The remaining notes are on the crystal's structure and ground state.", "The gap in r²SCAN+rVV10 is typically 20 to 30% too narrow, by our tests.", "With spin–orbit coupling a gap in r²SCAN+rVV10 is usually too narrow, so it needn't be nearer the real one than the gap without."], "caution": "Some of these results are doubtful; see the notes after them.", "structure": {"cell": {"a": 6.082}, "sites": [["Zn", "4a", 0, 0, 0], ["Te", "4c", 0.25, 0.25, 0.25]], "relaxed_in": "r²SCAN+rVV10", "starting_structure": "a measured one from the Crystallography Open Database"}, "values": {"host_band_gap_eV": 2.8, "stable_charges": [0, -1], "transition_levels": [{"charges": "0/-1", "above_valence_band_eV": 0.07, "below_conduction_band_eV": 2.73, "kind": "shallow acceptor"}]}, "measured": ["Measured on ZnTe (F-43m): defect level above the valence band 63.5 meV (for P, acceptor).", "Measured on ZnTe (F-43m): defect level above the valence band 63.5 meV, or 0.0635 eV (for P, acceptor)."], "ground_state": {"method": "r²SCAN+rVV10", "program": "our DFT code", "energy_above_hull_meV_per_atom": 0, "magnetic_order": "none"}, "notes_on_the_results": {"notes": ["VASP then relaxed the perfect cell and three of the defect's structures in DD-RSH-CAM, on the same lattice but without dispersion forces. The perfect cell's atoms hardly moved. The valence-band top is the perfect cell's highest level, moved by r²SCAN's step from its k-point to the true top, and the gap of 2.8 eV is DD-RSH-CAM's by our DFT code. These values leave out spin–orbit coupling, which narrows the ground state's gap by 0.28 eV. DD-RSH-CAM's share of exact exchange falls from 100% at short range to 13% at long range, which is the inverse of the crystal's electronic permittivity, and is half way between at 0.4 Å.", "With r²SCAN+rVV10, VASP also relaxed the states that are stable or nearly so in a larger supercell, of 128 atoms whose images lie 17.2 Å apart, and corrected them likewise. That changed their energies by −0.02 eV at −1. DD-RSH-CAM wasn't run in that cell, and its energies at those charges are given the same changes.", "As the Fermi level rises through the gap, the defect's charge goes from 0 to −1. (0/−1) is shallow: no deeper state of its hole was found, and a hydrogen-like model with a calculated band mass of 0.59 free-electron masses binds it by roughly 0.075 eV. No positive state was found to be stable in the gap (though the crossing (+1/−1) lies only 0.04 eV inside the valence band).", "Counting from the valence-band top, the study from r²SCAN+rVV10's energies, in HSE06's gap of 2.3 eV, has (0/−1) shallow, about 0.075 eV from the valence-band top by a hydrogen-like model.", "At a charge of −1, it has 4 Zn at 2.32 Å, where Te had 4 Zn at 2.63 Å.", "At a charge of +1 it can rearrange, but the best such structure that was found misses being stable by 0.16 eV where it comes nearest: it has 3 Zn at 2.38 Å and 1 Te at 2.55 Å, where Te had 4 Zn at 2.63 Å (of which 1 Zn is now 3.73 Å away), and lies 0.9 Å off the site, and one Te atom has moved 0.9 Å towards the defect's site.", "In DD-RSH-CAM some of the charge is in a band at a charge of 0, so that state is left out.", "The defect's own relaxation in DD-RSH-CAM gained 0.03 eV at +1 and 0.00 eV at −1.", "These further numbers aren't settled. A state at a charge of 0 isn't counted, since some of the charge is in a band. If it is counted, then by DD-RSH-CAM's own states, at +1, 0 and −1, (0/−1) lies 0.31 eV above the valence-band top. The energy of so spread a hole depends on the cell. At its one k-point, the perfect crystal's highest filled level lies 0.08 eV below the valence-band top, and the hole gains up to 0.20 eV by exchange with itself.", "The functionals r²SCAN+rVV10, HSE06 and DD-RSH-CAM agree that this defect can turn negative (an acceptor level), and that it is stable at a charge of 0 and −1. A level counts here however deep it is, and needn't dope the crystal. The one level that can be compared is (0/−1): r²SCAN+rVV10, HSE06 and DD-RSH-CAM make it shallow by the same hydrogen-like model, and differ by under 1% of the gap. These results aren't independent: each hybrid starts from r²SCAN+rVV10's structures and spins and tries no other charge, and r²SCAN+rVV10 takes HSE06's band edges."]}, "run_times": {"this_property": ["Our DFT code, r²SCAN DFPT permittivity and Born charges with their ground state (2 atoms, 7×7×7 k-mesh, further k-points of its own for the field's response): 11 s on 4 vCPUs (AMD EPYC).", "Our DFT code, RPA@r²SCAN dielectric matrix at one q-point with its ground state (2 atoms, 2×2×2 k-mesh, 505 empty bands, 150 eV screening cutoff): 3 s on 4 vCPUs (AMD EPYC).", "Our DFT code, DD-RSH-CAM single point (2 atoms, 6×6×6 k-mesh): 6 s on 16 vCPUs (AMD EPYC).", "Our DFT code, DD-RSH-CAM's screened stand-in single point with band energies (2 atoms, 6×6×6 k-mesh, bands at 3 k-points): 15 s on 16 vCPUs (AMD EPYC).", "Our DFT code, r²SCAN single point, 2 runs (2 atoms): 4 s (6×6×6 k-mesh) and 5 s (9×9×9 k-mesh) on 4 vCPUs (AMD EPYC).", "Our DFT code, r²SCAN single point with band energies, 3 runs (2 atoms): from 3 s (6×6×6 k-mesh, bands at 9 k-points) to 4 s (6×6×6 k-mesh, bands at 45 k-points) on 4 vCPUs (AMD EPYC), summing to 10 s.", "Our DFT code, HSE06 single point with band energies (2 atoms, 6×6×6 k-mesh, bands at 3 k-points): 14 s on 16 vCPUs (AMD EPYC).", "Our DFT code, r²SCAN DFPT Γ-point phonons, permittivity and Born charges with their ground state (2 atoms, 7×7×7 k-mesh, further k-points of its own for the field's response): 13 s on 4 vCPUs (AMD EPYC).", "pydefect, finite-size charge corrections, 12 runs: 1 to 2 s each on 4 vCPUs, summing to 23 s.", "Its runs, timed or not, include those on the perfect crystal, and the semilocal search for the defect's structures."]}}